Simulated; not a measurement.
{"formula": "CsGdZnTe3", "space_group": "Cmcm", "property": "relaxed structure and ground state", "method": {"name": "optB86b-vdW", "program": "VASP 6.6.1", "in_general": "The crystal is relaxed with density functional theory in VASP, a plane-wave PAW code, using optB86b-vdW, a nonlocal van der Waals functional, with spin. DFT starts from a learned potential's guess (PET-MAD or PET-OMat) where that lies near the starting structure, and from the starting structure too where the guess goes far. A few collinear magnetic orders are tried wherever a moment survives, and the relaxation keeps the starting symmetry unless such an order lowers it. All this is at 0 K, for perfectly ordered crystals, without zero-point energy, spin–orbit coupling or a Hubbard U. VASP gives the energies, forces and stresses, and our own optimiser moves the atoms and the cell, with the stress corrected for the finite cutoff.", "caveats": ["Spin–orbit coupling, which is left out, may narrow this gap. In our tests on 257 tellurides, pooled over methods from PBE and r²SCAN to hybrids and G₀W₀, it took 0.2 eV off the gap in the median, and up to 0.6."]}, "values": {"volume_Å3_per_atom": 35.7, "density_g_per_cm3": 5.72, "formation_energy_eV_per_atom": -1.135, "band_gap_eV": 0.89, "least_direct_gap_eV": 0.89, "magnetic_order": "antiferromagnetic", "net_spin_moment_μB_per_formula_unit": 0.0, "largest_atomic_spin_moment_μB": 6.89}, "structure": {"cell": {"a": 4.407, "b": 16.639, "c": 11.683}, "sites": [["Cs", "4c", 0, 0.2553, 0.25], ["Gd", "4a", 0, 0, 0], ["Zn", "4c", 0, 0.5406, 0.25], ["Te", "4c", 0, 0.9404, 0.25], ["Te", "8f", 0, 0.3746, 0.5573]], "relaxed_in": "optB86b-vdW", "starting_structure": "a measured one from the Crystallography Open Database", "before_relaxation": {"space_group": "Cmcm", "cell": {"a": 4.416, "b": 16.715, "c": 11.699}, "sites": [["Cs", "4c", 0, 0.2562, 0.25], ["Gd", "4a", 0, 0, 0], ["Zn", "4c", 0, 0.54, 0.25], ["Te", "4c", 0, 0.9411, 0.25], ["Te", "8f", 0, 0.3762, 0.5584]]}}, "measured": ["Measured at 153 K: a = 4.416 Å, b = 16.715 Å and c = 11.699 Å (Yao et al., Inorganic Chemistry, 2004; COD 4312032). The relaxed volume is 0.8% smaller. In the measured cell, the relaxed fractional coordinates put every atom within 0.03 Å of its measured place."], "notes_on_the_results": {"notes": ["Relaxed CsGdZnTe₃: space group Cmcm, 12 atoms in the primitive cell, 35.70 Å³ per atom, 5.72 g/cm³", "Neighbours: Cs has 8 Te (2 at 3.79, 4 at 3.82 and 2 at 4.10 Å). Gd has 6 Te (2 at 3.08 and 4 at 3.11 Å) [GdTe₆ octahedron]. Zn has 4 Te (2 at 2.66 and 2 at 2.76 Å) [ZnTe₄ tetrahedron, angles 106 to 116°]. Te1 has 2 Zn at 2.76 Å (106° apart), 2 Gd at 3.08 Å and 2 Cs at 3.79 Å. Te2 has 1 Zn at 2.66 Å, 2 Gd at 3.11 Å and 3 Cs (2 at 3.82 and 1 at 4.10 Å). The shortest Gd–Zn distance is 3.72 Å.", "Formation energy: −1.135 eV per atom, from bcc Cs (space group Im-3m), hcp Gd (space group P6_3/mmc, antiferromagnetic in optB86b-vdW, unlike the real metal), hcp Zn (space group P6_3/mmc) and trigonal Te (space group P3_121).", "Magnetism: antiferromagnetic, with no net moment. Spins are opposed in all of the Gd–Gd pairs at 4.41 Å and in all at 5.84 Å. The spins form alternating (112) layers, 3.4 Å apart. The pairs that Te bridges at over 140° are Gd–Te–Gd at 5.84 Å (143°), all opposed. The moments within atomic spheres, whose radii are about 0.4 of each atom's shortest bond and so grow with it, are Gd ±6.89 μB.", "This is the lowest state found from nine collinear starts. On the structure relaxed from parallel spins, rougher runs with fewer k-points give the states these energies in meV per Gd, by the share of Gd–Gd pairs that are opposed: this order (all at 4.41 Å, all at 5.85 Å and half at 8.62 Å), −6.8; all at 4.41 Å, half at 5.85 Å and half at 8.62 Å, −5.2; all at 4.41 Å, none at 5.85 Å and half at 8.62 Å, −4.6; none at 4.41 Å, all at 5.85 Å and all at 8.62 Å, −2.7; parallel, 0. With each relaxed and with the full k-points, this state lies 5.4 meV per Gd below parallel spins. The list leaves out further states, from −2.6 up.", "Band gap (optB86b-vdW): 0.89 eV, direct. That is in the zone of the magnetic cell, which is twice as large as the crystal's primitive cell and folds its bands. Spin–orbit coupling, which is left out, may narrow this gap. In our tests on 257 tellurides, pooled over methods from PBE and r²SCAN to hybrids and G₀W₀, it took 0.2 eV off the gap in the median, and up to 0.6."]}, "run_times": {"this_calculation": ["VASP, optB86b-vdW single point, 7 runs (12 atoms, spin-polarised): from 2.1 min (24 k-points, light settings) to 10 min (80 k-points) on 16 vCPUs, summing to 28 min.", "VASP, optB86b-vdW single point, 7 runs (24 atoms, spin-polarised, light settings): from 4.5 min (12 k-points) to 10 min (24 k-points) on 32 vCPUs, summing to 47 min.", "The learned potential PET-OMat, finite-difference Hessian to precondition DFT's relaxation, 4 runs: from 7 s (12 atoms) to 8 s (24 atoms) on 4 vCPUs, summing to 31 s.", "VASP, optB86b-vdW relaxation, 3 runs (12 atoms, spin-polarised): from 16 min (24 k-points, 5 steps) to 30 min (80 k-points, 3 steps) on 16 vCPUs, summing to 71 min.", "VASP, optB86b-vdW relaxation (24 atoms, 40 k-points, spin-polarised, 5 steps): 2.5 h on 32 vCPUs (Intel Xeon).", "VASP, optB86b-vdW single point with band energies (24 atoms, 40 k-points, bands at 122 k-points, spin-polarised): 93 min on 32 vCPUs (Intel Xeon).", "Together these used 179 vCPU-hours."]}}